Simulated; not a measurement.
{"formula": "Tl2RuBrCl5", "space_group": "Fmm2", "property": "magnetic ordering temperature, exchange couplings and magnons", "method": {"name": "r²SCAN+rVV10 fit to collinear orders' energies, with a classical Monte Carlo", "program": "The DFT code and UppASD 6.0.2", "known_error": "On insulators in our tests, it came within a quarter of the measured ordering temperature for 8 of 17, and was mostly too high."}, "notes": ["The couplings are from the energies of collinear orders, with the relaxed crystal held. 12 runs were made, in cells of up to 36 atoms. The k-meshes have 18 to 36 points.", "The Curie–Weiss temperature is much rougher than an ordering temperature, and can have the wrong sign where couplings compete.", "With the same couplings, quantum spins S would have mean-field and Curie–Weiss temperatures (S + 1)/S times as large as these classical ones.", "The values leave out spin–orbit coupling.", "The remaining notes are on the crystal's structure and ground state.", "Without a U, the gap in r²SCAN+rVV10 of a compound with moments on an open d shell can be several times too narrow.", "The magnetic orders were compared without spin–orbit coupling, which is strong on Ru, and can change which is lowest.", "r²SCAN+rVV10 can choose the wrong magnetic order, or give one to a crystal that really has none."], "caution": "Some of these results are doubtful; see the notes after them.", "structure": {"cell": {"a": 9.324, "b": 9.959, "c": 10.009}, "sites": [["Tl", "8b", 0.25, 0.25, 0], ["Ru", "4a", 0, 0, 0.2494], ["Br", "4a", 0, 0, 0.4973], ["Cl", "4a", 0, 0, 0.0139], ["Cl", "8c", 0, 0.2358, 0.2498], ["Cl", "8d", 0.2463, 0, 0.2513]], "relaxed_in": "r²SCAN+rVV10", "starting_structure": "a calculated one from the Alexandria database"}, "values": {"neel_temperature_K": null}, "ground_state": {"method": "r²SCAN+rVV10", "program": "dft", "energy_above_hull_meV_per_atom": 2, "magnetic_order": "antiferromagnetic"}, "notes_on_the_results": {"notes": ["The fit is too poor for any of the figures below to be given as a value. Such a misfit comes from couplings of more than two spins, from orbitals that are filled differently in different orders, or from longer couplings than could be fitted.", "They are fitted to E = −Σ J e·e over pairs of unit vectors, so a positive J favours parallel spins. There are 4 couplings, out to 9.3 Å, which take in those of longer bonds. Of the couplings, 1 is too small to tell from none, and taken as none. The fit misses the energies by 1.1 meV per spin, where those energies span 16 meV per spin. The spins are Ru 2.0 μB, by the orders' net moments.", "The chief couplings in meV, each with the first atom's number of such neighbours and how their spins lie: Ru–Ru −1.70 (4 at 6.82 Å, opposed), −2.23 (4 at 6.84 Å, opposed), −1.44 (4 at 7.06 Å, parallel).", "All of one atom's couplings add up to: Ru +9.94 meV. In such a sum each counts as positive where it favours this order. In the model, parallel spins lie 16 meV per spin above this order, with the structure held.", "In the model this order is stable against every small turn, so no spiral, canting or other order lies lower.", "In a classical Monte Carlo (UppASD) it orders at 23 K, against 38 K in mean field. Couplings that oppose this order cancel 37% of those that favour it. The Monte Carlo's figure is sensitive to errors in that share. The Curie–Weiss temperature is −83 K for these classical spins.", "Magnons, by UppASD's linear spin-wave theory without anisotropy: their band is 16 meV wide, and long waves travel at 11 km/s in the fastest direction and 3.0 in the slowest.", "The remaining notes are on the crystal's structure and ground state.", "The crystal's relaxation began in space group I4mm with 9 atoms in the primitive cell, and didn't keep that symmetry."]}, "run_times": {"this_property": ["r²SCAN+rVV10 single point, 12 runs (spin-polarised): from 8 s (18 atoms, 36 k-points) to 69 s (36 atoms, 3×3×3 k-mesh) on 16 vCPUs, summing to 6.9 min.", "UppASD, classical Heisenberg Monte Carlo temperature scan with the model's ground state and spin waves (2 spins and 12 couplings per cell, supercells of some thousands of spins): 17 s on 16 vCPUs (AMD EPYC).", "Together these used 1.9 vCPU-hours."]}}